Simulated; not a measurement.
{"title": "SiHCl(g) → SiHCl*, at the two atoms of one dimer (bare Si and bare Si) on otherwise H-covered 3C-SiC(001)-2×1", "sort": "addition to dangling bonds", "process": "epitaxy on 3C-SiC from the vapour, or its doping, pretreatment or contamination", "equation": "SiHCl(g) → SiHCl*", "surface": "H-covered 3C-SiC(001)-2×1: rows of dimers, eight to a cell, on the face that ends in Si. Each dangling bond bears H, except at the reacting site. The site is the two atoms of one dimer (Si and Si), which are bare. What it costs to uncover a site isn't counted. In the equation, * marks a group on the surface.", "molecules": ["chlorosilylene"], "series": [{"series": "addition to dangling bonds, as the crystal changes (reaction: SiHCl(g) → SiHCl*; face: (001)-2×1; cover of the other sites: H; site: the two atoms of one dimer)", "what_changes": "the crystal", "here": "3C-SiC, at the two atoms of one dimer (bare Si and bare Si)"}, {"series": "addition to dangling bonds, as the reaction changes (crystal: 3C-SiC; face: (001)-2×1; cover of the other sites: H; at the two atoms of one dimer (bare Si and bare Si))", "what_changes": "the reaction", "here": "SiHCl(g) → SiHCl*"}], "method": {"slab": "The slab has 7 atomic layers, and was built at the bulk's r²SCAN+rVV10 lattice constants. Its lowest two layers are held, as is the underside's ending of H on dimers. The top's reconstruction and cover were chosen, and weren't tested against others. For this record DFT relaxed all but the 48 held atoms of the slab's 142 (Si₆₄C₄₈H₃₀), in a periodic cell of 12.31 by 12.31 Å at 90° (1.52 nm²) that is 25 Å high.", "dft": "Plane-wave PAW DFT in our DFT code, with a cutoff of 510 eV (around which the plane waves fade out), a 2×2 mesh of k-points shifted from Γ by 0.5 and 0.5 of a step, Gaussian smearing of 0.02 eV and a dipole correction. Each gas is one molecule in a box, at the same cutoff. Structures were converged on r²SCAN+rVV10's own forces, to 0.03 eV/Å unless a doubt says otherwise, by our optimiser, in which a learned potential only chooses the next point. Each energy is then a single point with a search for lower electronic states, magnetic ones included. The values in HSE06-D3(BJ), rev-vdW-DF2 and RPBE are such single points on r²SCAN+rVV10's structures, and not those methods' own minima or saddles. RPBE has no dispersion term, so can put a state that dispersion binds, as it does a large adsorbed molecule, far too high.", "search": "Paths were searched with the potential PET-MAD (PET-MAD-S 1.6, learned from r²SCAN without spin), with D3(BJ) added. From 1 choice of reacting atoms it relaxed 80 poses with the bonds half made, tried to climb from 2 of them to saddles, and drove the bonds from 10 other starts, and found 10 paths, repeats included. One of the lowest paths was then tried in DFT. A lower path, or another reaction altogether, may exist. Any barrier between the gas and the path's start wasn't searched for in DFT.", "zero_point_terms": "They are harmonic, from the vibrations of 11 atoms at and around the reacting bonds, with all the others held. Each is for r²SCAN+rVV10's own states, and needn't suit a method whose value is between others."}, "known_errors": ["This sort of step missed our check against measurements. Against the measured activation energy of acetylene's sticking on Si(001), with zero-point terms added and the lowest of our mechanisms, r²SCAN+rVV10 was 0.50 eV too low (311% of its size). On the same structures the error was 0.48 eV (302%) in HSE06-D3(BJ), 0.41 eV (255%) in rev-vdW-DF2, 0.01 eV (6%) in RPBE. An apparent activation energy of sticking is only a rough measure of the saddle's energy from the gas.", "In 94 random steps of this kind, a second search with two to four times the tries found a path more than 0.1 eV lower, or one with no barrier, in 6, where barriers averaged 1.0 eV. Six slower ones hadn't ended, and neither search can find a mechanism that wasn't among its routes.", "On our structures, mostly of non-metals, VASP's single points repeated 133 of r²SCAN+rVV10's barriers to 0.008 eV on average (1% of their mean size), and 159 reaction energies to 0.012 eV (1%). A finer k-mesh moved such values by under 0.01 eV on average (under 1%), and by 0.17 eV at most.", "Energies are electronic ones, extrapolated to no smearing, with no zero-point, thermal or entropy terms and no spin–orbit coupling. They hold for this slab and coverage, and the slab's size wasn't varied for this case."], "doubts": ["Some of these results are doubtful; see the notes after them."], "reacting_bonds": {"site_and_mechanism": "the Si atom bridges the two sites", "bonds_to_form": ["Si143–Si11", "Si143–Si12"]}, "outcome": "No barrier was found along this path. DFT followed it downhill to the reacted state. It starts 0.49 eV below the reactants apart, with the gas's nearest atom 3.7 Å from one of the surface's.", "values": [{"quantity": "barrier from the path's start to its end", "definition": "No saddle was found, in r²SCAN+rVV10. The other methods didn't test that.", "eV": {"r²SCAN+rVV10": 0.0}}, {"quantity": "reaction energy, with further reactions", "definition": "The energy of the path's end less that of the reactants apart. It's negative where the step releases energy. The product is the minimum in which this path ends, and may not be the lowest. It isn't that of the equation as written, since other bonds have changed too (in the path's end, Si11–H145 formed, and Si143–H145 parted).", "eV": {"r²SCAN+rVV10": -3.6, "HSE06-D3(BJ)": -3.84, "rev-vdW-DF2": -3.25, "RPBE": -2.62}, "agreement": "The slab's 3 methods with dispersion agree on the sign, and span 0.59 eV, or 16% of r²SCAN+rVV10's value. RPBE, without dispersion, has the same sign as r²SCAN+rVV10.", "zero_point_term_to_add_eV": {"r²SCAN+rVV10": 0.12}}, {"quantity": "reaction energy to the lowest product found", "definition": "The same equation's energy, to the lowest product of a separate search over sites and conformers, which a learned potential proposed and DFT relaxed. No path to that product was calculated. This case's series take this value. Its route or site, before it relaxed: the Si atom bridges the two sites. In it Si11 is bonded to C23, C27, Si143 and Si12; Si12 is bonded to C24, C28, Si143 and Si11; Si143 is bonded to H145, Cl144, Si11 and Si12.", "eV": {"r²SCAN+rVV10": -3.53, "HSE06-D3(BJ)": -3.67, "rev-vdW-DF2": -3.04, "RPBE": -2.52}, "agreement": "The slab's 3 methods with dispersion agree on the sign, and span 0.63 eV, or 18% of r²SCAN+rVV10's value. RPBE, without dispersion, has the same sign as r²SCAN+rVV10."}], "notes": ["HSE06-D3(BJ)'s values are less sure, since the program warned of the surface before the step (dispersion reference change)."], "states": {"about": "All of these are r²SCAN+rVV10's, unless a key names another method. An atom's number is its place in the cell, and a bonded neighbour is any atom within about 1.3 times the sum of the covalent radii, which at a saddle can be a mere contact. Energies count from the surface before the step, with any arriving gas far away. Stiff vibrations are the harmonic ones above 1300 cm⁻¹, of the atoms around the reacting bonds alone. Bader's charges are left out where their basins were doubtful, and on a slab with covalent bonds between like atoms, where their signs can mislead. Löwdin's are on another scale, and are too positive by the electrons that their orbitals miss, as their mean shows. A slab's gap and edges are those of the whole thin slab at its k-points, surface states and underside included, so they aren't the material's own. Those points omit Γ, so they can overstate even the slab's gap, and serve only to compare states. Where a molecule has no bound empty level, its LUMO is a state of its box. The dipole is the whole cell's, and is positive where its positive end is on top.", "in_order": [{"state": "the surface before the step", "is": "a minimum", "bonded_neighbours_Å": {"Si11": "C23 1.99, C27 1.99, Si12 2.37", "Si12": "C24 1.83, C28 1.83, Si11 2.37"}, "loewdin_charges_e": {"Si11": 0.19, "Si12": 0.81, "mean of all atoms": 0.04}, "gap_eV": {"r²SCAN+rVV10": 1.06, "HSE06-D3(BJ)": 1.6}, "band_edges_from_the_vacuum_eV": {"r²SCAN+rVV10": {"highest_filled": -4.86, "lowest_empty": -3.8}, "HSE06-D3(BJ)": {"highest_filled": -5.11, "lowest_empty": -3.51}}, "dipole_e_Å": 0.04}, {"state": "the arriving gas", "is": "a molecule of SiHCl", "stiff_vibrations_per_cm": [2000], "bonded_neighbours_Å": {"Si143": "H145 1.53, Cl144 2.08"}, "loewdin_charges_e": {"Si143": 0.46, "mean of all atoms": 0.06}, "homo_lumo_gap_eV": {"r²SCAN+rVV10": 2.43, "HSE06-D3(BJ)": 3.25}}, {"state": "the path's start", "is": "no minimum, but the point from which DFT's free relaxation began, as the potential's search placed it", "energy_eV": -0.49, "lengths_Å": {"Si143–Si11": 4.65, "Si143–Si12": 3.65}}, {"state": "the path's end", "is": "a minimum", "energy_eV": -3.6, "lengths_Å": {"Si143–Si11": 2.64, "Si143–Si12": 2.27}, "stiff_vibrations_per_cm": [2204], "bonded_neighbours_Å": {"Si11": "H145 1.48, C23 1.87, C27 1.89, Si143 2.64, Si12 2.65", "Si12": "C28 1.87, C24 1.88, Si143 2.27, Si11 2.65", "Si143": "Cl144 2.12, Si12 2.27, Si11 2.64"}, "loewdin_charges_e": {"Si11": 0.67, "Si12": 0.61, "Si143": 0.19, "mean of all atoms": 0.04}, "gap_eV": {"r²SCAN+rVV10": 2.32, "HSE06-D3(BJ)": 2.87}, "dipole_e_Å": -0.15, "other_bonds_since_the_reactants": "Si11–H145 formed, and Si143–H145 parted"}]}, "structures": {"about": "Positions in Å of the reacting groups and the atoms that hold them, with the vacuum along +z. The slab is periodic in its plane, so two bonded atoms may be printed a cell apart. The minima and saddles are r²SCAN+rVV10's.", "the path's start": "Si11 6.72 6.16 13.54; Si12 9.02 6.16 14.04; C23 6.15 4.60 12.77; C24 9.22 4.61 12.80; C27 6.15 7.71 12.77; C28 9.21 7.71 12.79; Si143 8.84 5.76 17.66; Cl144 9.29 7.42 18.87; H145 7.33 6.08 17.64", "the path's end": "Si11 6.38 6.13 13.82; Si12 9.04 6.18 13.81; C23 6.17 4.60 12.76; C24 9.21 4.62 12.78; C27 6.20 7.69 12.77; C28 9.23 7.72 12.76; Si143 8.07 5.68 15.81; Cl144 7.76 7.52 16.81; H145 5.40 6.19 14.93"}, "notes_on_the_results": {"doubts": ["At the path's end one of a fragment's own H atoms bridges to its site. The equation's product has no such bridge, and the way on to it wasn't calculated.", "By the path's end, Si11–H145 formed, and Si143–H145 parted too. The equation doesn't show that, and the energies include it."]}, "run_times": ["relaxations with the learned potential PET-MAD and D3(BJ) (142 atoms): 204 s on 8 vCPUs (AMD EPYC).", "search for the step's paths with the learned potential PET-MAD and D3(BJ) (145 atoms): 538 s on 16 vCPUs (Intel Xeon).", "r²SCAN+rVV10 relaxation in our DFT code, with the learned potential PET-MAD choosing the steps, 2 runs (142 to 145 atoms): 75 to 138 s each on 16 vCPUs (AMD EPYC, Intel Xeon).", "r²SCAN+rVV10 single point in our DFT code, with a search for lower electronic states, 4 runs (142 to 145 atoms): 135 to 403 s each on 16 vCPUs (AMD EPYC, Intel Xeon).", "r²SCAN+rVV10 relaxation of a molecule in our DFT code, with the learned potential PET-MAD choosing the steps (3 atoms): 22 s on 8 vCPUs (Intel Xeon).", "r²SCAN+rVV10 single point of a molecule in our DFT code, with a search for lower electronic states (3 atoms): 26 s on 8 vCPUs (AMD EPYC).", "r²SCAN+rVV10 search for saddles and their ends in our DFT code, with the learned potential PET-MAD choosing the steps (145 atoms): 543 s on 16 vCPUs (Intel Xeon).", "rev-vdW-DF2 single point of a molecule in our DFT code, with a search for lower electronic states (3 atoms): 26 s on 8 vCPUs (AMD EPYC).", "RPBE single point of a molecule in our DFT code, with a search for lower electronic states (3 atoms): 14 s on 8 vCPUs (AMD EPYC).", "HSE06-D3(BJ) single point of a molecule in our DFT code, with a search for lower electronic states (3 atoms): 21 s on 8 vCPUs (AMD EPYC).", "rev-vdW-DF2 single point in our DFT code, with a search for lower electronic states, 3 runs (142 to 145 atoms): 82 to 151 s each on 16 vCPUs (AMD EPYC, Intel Xeon).", "RPBE single point in our DFT code, with a search for lower electronic states, 3 runs (142 to 145 atoms): 86 to 115 s each on 16 vCPUs (AMD EPYC, Intel Xeon).", "HSE06-D3(BJ) single point in our DFT code, with a search for lower electronic states, 3 runs (142 to 145 atoms): 19 to 22 s each on one H100.", "r²SCAN+rVV10 force constants by finite differences in our DFT code, 2 runs (142 to 145 atoms): 670 to 1,002 s each on 16 vCPUs (AMD EPYC).", "r²SCAN+rVV10 force constants by finite differences in our DFT code (3 atoms): 46 s on 8 vCPUs (AMD EPYC).", "search for the lowest product with the learned potential PET-MAD and D3(BJ) (145 atoms): 322 s on 16 vCPUs (AMD EPYC).", "ωB97M-V single point in our DFT code, with a search for lower electronic states (145 atoms): 71 s on one H100."]}